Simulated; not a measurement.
{"formula": "TiRh4Ga3", "space_group": "P4/mmm", "property": "orbital make-up of the electronic states", "method": {"name": "r²SCAN, with Löwdin's projections of the states", "program": "our DFT code", "known_error": "In our tests on 61 crystals, our DFT code and VASP agreed within 0.05 eV on a centre and 1 point on a share nine times in ten, but another choice of orbitals often changes a share by 10 to 60% of itself, and typically moves a centre by 0.1 eV, or by 0.3 for an early metal's d and 0.7 for a metal's p."}, "notes": ["Our DFT code projects the states on free atoms' orbitals, made orthogonal by Löwdin's method, and our own script averages over energy, so counts and shares are approximate.", "A shell's centre is the mean energy of the middle 80% of its filled states, over all its element's atoms, and its marks are the means around their 10% and 90% points. Its count includes its share of the bonds, so a formally empty shell has one too.", "Energies are from the Fermi level, and states are counted down to −12 eV, or −17 for Ti 3d, Ga 4s and Ga 4p. A shell may have gaps between its marks, so its centre is a mean and needn't be a level. Weight in a distant band can pull a mark far out, and the centre too.", "Densities of states are of both spins, and are converged to about 5%, except beside narrow peaks and in dips. Those at the Fermi level are averaged over about 0.1 eV, so beside a steep edge they take in its tail.", "The rest of the states lies in shells that aren't named, such as most elements' outer s, or in no orbital, as between the atoms. Most metals' empty p shells aren't projected on, so their neighbours' counts and shares take in part of that weight."], "values": {"filled_shells": {"Ti 3d": {"electrons_per_atom": 2.7, "centre_eV": -3.26, "lower_mark_eV": -5.7, "upper_mark_eV": -0.9}, "Rh 4d": {"electrons_per_atom": 8.4, "centre_eV": -3.38, "lower_mark_eV": -5.5, "upper_mark_eV": -1.7}, "Ga 4s": {"electrons_per_atom": 1.0, "centre_eV": -8.21, "lower_mark_eV": -10.2, "upper_mark_eV": -4.2}, "Ga 4p": {"electrons_per_atom": 2.2, "centre_eV": -4.61, "lower_mark_eV": -8.2, "upper_mark_eV": -1.7}}, "states_at_the_fermi_level_per_eV_per_atom": 0.41, "mean_states_per_eV_per_atom_in_ranges_from_the_fermi_level": {"−1.5 to 0 eV": 0.27, "−0.3 to 0 eV": 0.33, "0 to 0.3 eV": 0.53, "0 to 1.5 eV": 0.84}, "shares_at_the_fermi_level_percent": {"Rh 4d": 54, "Ga 4p": 19, "Ti 3d": 17, "Ga 4s": 3, "the rest": 7}, "states_at_the_fermi_level_per_eV_per_atom_of_its_element": {"Ti 3d": 0.56, "Rh 4d": 0.44, "Ga 4s": 0.037, "Ga 4p": 0.21}}, "structure": {"cell": {"a": 4.173, "c": 6.332}, "sites": [["Ti", "1a", 0, 0, 0], ["Rh", "4i", 0, 0.5, 0.254], ["Ga", "1b", 0, 0, 0.5], ["Ga", "1c", 0.5, 0.5, 0], ["Ga", "1d", 0.5, 0.5, 0.5]], "relaxed_in": "r²SCAN", "starting_structure": "a calculated one from the Alexandria database"}, "ground_state": {"method": "r²SCAN", "program": "our DFT code", "energy_above_hull_meV_per_atom": 8, "magnetic_order": "none"}, "notes_on_the_results": {"notes": ["Within 1.5 eV of the Fermi level the density of states, per eV and atom and averaged over about 0.1 eV, is highest (1.19) at +0.60 eV. Within 1.5 eV of the Fermi level it is lowest (0.21) at −0.85 eV."]}, "run_times": {"this_property": ["Our DFT code, r²SCAN single point with density of states (8 atoms, 486 k-points, 2,816-point k-mesh for the density of states): 15 s on 16 vCPUs (AMD EPYC)."]}}